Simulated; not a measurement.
{"formula": "Mn2Ni3Pt3", "space_group": "Pmmm", "property": "surface energy and work function", "of": {"face": "(0 0 1)", "terminations": ["MnPt, with 2 Ni at 1.81 Å beneath it as cut", "NiPt, with MnPt at 1.96 Å beneath it as cut"]}, "method": {"name": "r²SCAN on a slab", "program": "dft", "known_error": "In our r²SCAN tests on four faces of Fe and Ni, work functions were 0.25 to 1.0 eV too low, and Fe's mean surface energy matched measurement; other magnets' are untested."}, "notes": ["The slab was started in the crystal's magnetic order, and no other was tried at the face.", "The surface stress is rough: in our test on one face of a metal, it went from 0.8 to 1.9 N/m with the mesh and the thickness.", "The moments are sizes, for each element's outermost atoms, however deep those lie. Each is within a sphere whose radius is about 0.4 of its atom's shortest bond, so a change in that bond at the face changes the value by that alone.", "The cut breaks 14.3 Mn–Ni (2.72 Å), 14.3 Mn–Pt (2.69 Å), 14.3 Ni–Pt (2.69 Å) and 14.3 Pt–Pt (2.73 Å) bonds per nm², for the two new faces together.", "The slab's two sides differ, so its energy and stress are their means, and any pair of numbers is in the order of the terminations.", "The slab is bare and stoichiometric. A learned potential (PET-OMat) chose its cut and starting positions, from which r²SCAN relaxed it, with its middle held. A reconstruction may have been missed, and no other thickness was tried.", "The values leave out spin–orbit coupling.", "The remaining notes are on the crystal's structure and ground state.", "r²SCAN can give a metal moments that are too large, or that the real one lacks, and can choose the wrong order."], "values": {"mean_surface_energy_J_per_m2": 2.16, "work_function_eV": [4.86, 5.05], "mean_tensile_surface_stress_averaged_over_directions_N_per_m": 2.1, "outer_atoms_move_out_from_slab_middle_A": [{"Mn": 0.03, "Pt": -0.04}, {"Ni": -0.1, "Pt": -0.01}], "moment_within_spheres_of_topmost_atoms_μB": [{"Mn": 4.09, "Ni": 0.84}, {"Mn": 3.87, "Ni": 0.93}], "their_moment_within_spheres_in_the_crystal_μB": [{"Mn": 3.82, "Ni": 0.84}, {"Mn": 3.82, "Ni": 0.79}]}, "structure": {"cell": {"a": 3.694, "b": 3.794, "c": 7.537}, "sites": [["Mn", "2q", 0, 0, 0.2406], ["Ni", "1b", 0.5, 0, 0], ["Ni", "1e", 0, 0.5, 0], ["Ni", "1g", 0, 0.5, 0.5], ["Pt", "1d", 0.5, 0, 0.5], ["Pt", "2t", 0.5, 0.5, 0.24]], "relaxed_in": "r²SCAN", "starting_structure": "a calculated one from the Alexandria database", "slab": {"atoms": 16, "thickness_A": 15.1, "surface_cell": {"a": 3.69, "b": 3.79, "gamma": 90.0}}}, "ground_state": {"method": "r²SCAN", "program": "dft", "energy_above_hull_meV_per_atom": 20, "magnetic_order": "ferromagnetic"}, "run_times": {"this_property": ["The learned potential PET-OMat, first guess at the structure, which DFT may not use (8 atoms): 13 s on 4 vCPUs (AMD EPYC).", "The learned potential PET-OMat, screening and relaxations of candidate slabs, 3 runs (at most 96 atoms): from 25 s (1 face) to 2.4 min (12 faces) on 16 vCPUs (AMD EPYC), summing to 3.2 min.", "r²SCAN relaxation in a fixed cell, 3 runs (spin-polarised, cell with vacuum, 4 steps): from 45 s (24 atoms, 50 k-points) to 90 s (16 atoms, 100 k-points) on 16 vCPUs, summing to 3.5 min.", "r²SCAN single point, 6 runs (spin-polarised): from 44 s (16 atoms, 225 k-points, cell with vacuum) to 3.7 min (24 atoms, 120 k-points, cell with vacuum) on 16 vCPUs, summing to 9.2 min.", "Together these used 4.3 vCPU-hours.", "These runs were for 3 cuts of its faces together."]}}